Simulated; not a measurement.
{"formula": "MgTiO3", "space_group": "R3c", "property": "point defect", "of": {"defect": "N on O's site"}, "method": {"name": "HSE06 supercell at one k-point, with the atoms held where r²SCAN left them after a search in PBEsol, and corrected for its size", "program": "VASP 6.6.1, with our DFT code for the band gap and the permittivities, and pydefect 0.10.1 for the correction", "known_error": "Only two deep acceptors' levels were checked, which were 0.06 and 0.13 eV deeper than measured."}, "notes": ["Charges from +3 to −1 were calculated, in a supercell of 80 atoms whose images lie 10.1 Å apart. There, at one mean-value k-point, away from Γ, VASP relaxed 15 defect structures with PBEsol, and then, with r²SCAN, the best at each charge that the defect held. A relaxation stops, often at its first step in the second functional, once it is predicted to gain under 4 meV more in the first or 8 meV in the second, and that gain is counted. One that runs out of steps may have up to 50 meV left. The size correction (after Kumagai and Oba) uses a static permittivity of 17 to 24 by axis.", "In such a compound of Ti, HSE06's gap may be too wide as well as too narrow, and the levels' depths err with it.", "The remaining notes are on the crystal's structure and ground state.", "In a wide-gap oxide of Ti, V, Nb, Ta, Mo or W, the gap in r²SCAN is typically 0 to 15% below the measured edge of absorption, by our tests."], "caution": "Some of these results are doubtful; see the notes after them.", "structure": {"cell": {"a": 5.069, "c": 13.74}, "sites": [["Mg", "6a", 0, 0, 0], ["Ti", "6a", 0, 0, 0.2141], ["O", "18b", 0.0426, 0.3465, 0.2735]], "relaxed_in": "r²SCAN", "starting_structure": "a calculated one from the Materials Cloud three-dimensional crystals database, as copied in the data set Massive Atomic Diversity"}, "values": {"host_band_gap_eV": 5.11, "stable_charges": null, "transition_levels": [{"charges": "+3/+2", "above_valence_band_eV": 1.7, "below_conduction_band_eV": 3.41}, {"charges": "+2/+1", "above_valence_band_eV": null, "below_conduction_band_eV": null}, {"charges": "+1/-1", "above_valence_band_eV": null, "below_conduction_band_eV": null}]}, "ground_state": {"method": "r²SCAN", "program": "our DFT code", "energy_above_hull_meV_per_atom": 21, "magnetic_order": "none"}, "notes_on_the_results": {"notes": ["VASP then ran HSE06 on five of the defect's structures and on the perfect cell, with the atoms held. Those are the states that were stable in r²SCAN or might become so, and the hybrid hasn't tested any other charge. The valence-band top is the perfect cell's highest level, moved by r²SCAN's step from its k-point to the true top, and the gap of 5.1 eV is HSE06's by our DFT code.", "The study in r²SCAN has these doubts. The closed shell at a charge of +1 came out unstable beside a stable open one, from whose structure it wasn't started. So a lower form or spin of it may have been missed, and its energy and levels aren't settled. The hybrid ran only on its structures, so a level beside a charge of +1 isn't settled here either.", "As the Fermi level rises through the gap, the defect's charge seems to go from +3 to +2, then +1, then −1. (+3/+2) lies 1.70 eV above the valence-band top and 3.41 eV below the conduction-band bottom. (+2/+1) isn't settled, and came out 2.19 eV above the valence-band top and 2.93 eV below the conduction-band bottom. (+1/−1) isn't settled, and came out 2.19 eV above the valence-band top and 2.93 eV below the conduction-band bottom. It takes more than one electron at once, but there the charge 0 lies 0.02 eV higher, so near that a negative U isn't shown.", "Counting from the valence-band top, the study from r²SCAN's energies, in the same gap, has (+3/+2) at 1.52 eV; (+2/0) at 2.01 eV; (0/−1) at 2.18 eV. Not all of that study's levels are settled.", "At a charge of −1, it has 2 Ti at 1.81 to 1.97 Å and 2 Mg at 2.08 to 2.15 Å, where O had 2 Ti at 1.85 to 2.14 Å and 2 Mg at 2.05 to 2.14 Å. At a charge of +1, it has 1 O at 1.50 Å, 2 Ti at 1.97 to 2.05 Å and 1 Mg at 2.21 Å, where O had 2 Ti at 1.85 to 2.14 Å and 2 Mg at 2.05 to 2.14 Å (of which 1 Mg is now 2.47 Å away), and lies 0.5 Å off the site, and one O atom has moved 0.9 Å towards the defect's site. At a charge of +2, with one unpaired electron and 66% of the atoms' spin on one N, it has 1 O at 1.38 Å and 1 Ti at 2.11 Å, where O had 2 Ti at 1.85 to 2.14 Å and 2 Mg at 2.05 to 2.14 Å (of which 2 Mg are now 2.37 to 2.66 Å away and 1 Ti is now 2.13 Å away), and lies 0.6 Å off the site, and one O atom has moved 0.9 Å towards the defect's site. At a charge of +3, it has 2 O at 1.44 to 1.47 Å and 1 Ti at 2.34 Å, where O had 2 Ti at 1.85 to 2.14 Å and 2 Mg at 2.05 to 2.14 Å (of which 2 Mg are now 2.25 to 3.40 Å away and 1 Ti is now 2.22 Å away), and lies 1.1 Å off the site, and 2 O atoms have moved 0.6 to 0.8 Å towards the defect's site.", "No charge more positive than +3 was calculated, though it may reach one, so a level may be missing. Only the nearest neighbours are listed, so longer bonds may be left out.", "The remaining notes are on the crystal's structure and ground state.", "The crystal lies 21 meV per atom above another structure of this formula, a measured one (COD 9003758) in space group R-3."]}, "run_times": {"this_property": ["Our DFT code, r²SCAN single point (10 atoms, 108 k-points): 6 s on 4 vCPUs (AMD EPYC).", "Our DFT code, HSE06 single point with band energies (10 atoms, 4×4×4 k-mesh, bands at 4 k-points): 18 s on 16 vCPUs (AMD EPYC).", "Our DFT code, r²SCAN single point with band energies (10 atoms, 6×6×6 k-mesh, bands at 4 k-points): 10 s on 4 vCPUs (AMD EPYC).", "Our DFT code, r²SCAN DFPT Γ-point phonons, permittivity and Born charges with their ground state (10 atoms, 108 k-points, further k-points of its own for the field's response): 14 s on 16 vCPUs (AMD EPYC).", "pydefect, finite-size charge corrections, 20 runs: 2 to 3 s each on 4 vCPUs (AMD EPYC), summing to 54 s.", "Its runs, timed or not, include those on the perfect crystal, and the semilocal search for the defect's structures."]}}